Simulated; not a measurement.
{"formula": "Ba2EuTaO6", "space_group": "R-3", "property": "band gap and magnetic moments under pressure", "method": {"name": "r²SCAN, from cells of slightly less and more volume with the shape and atoms relaxed, at 0 K", "program": "dft", "known_error": "In our tests of r²SCAN on nine mostly stiff crystals without moments, the gap's dE/d ln V was on average 1.0 eV from the measured one and its dE/dP 7 meV per GPa, though a soft crystal's error per GPa can be many times that, and those tests say nothing of a magnet's slopes."}, "notes": ["The slopes leave out spin–orbit coupling, which can change them.", "The remaining notes are on the crystal's structure and ground state.", "r²SCAN puts Eu's filled 4f levels too high, which narrows the gap of a compound of divalent Eu or closes it, and its volume can be 5% too small. It also binds trivalent Eu too weakly, by about 0.6 eV for each Eu atom beyond its usual error, in our test against measurement.", "Beside the open 4f shell of trivalent Ce, Eu or Yb, the gap in r²SCAN usually opens at the 4f levels, and was 4 to 8 times too narrow in our tests on five oxides.", "r²SCAN can choose the wrong magnetic order, or give one to a crystal that really has none."], "caution": "The crystal's structure or ground state is in some doubt; see the notes after the results.", "structure": {"cell": {"a": 6.053, "c": 14.617}, "sites": [["Ba", "6c", 0, 0, 0.2511], ["Eu", "3a", 0, 0, 0], ["Ta", "3b", 0, 0, 0.5], ["O", "18f", 0.0257, 0.4693, 0.2453]], "relaxed_in": "r²SCAN", "starting_structure": "a calculated one from the Materials Project"}, "values": {"gap_slope_with_pressure_meV_per_GPa": 11.3, "gap_slope_with_log_volume_eV": -1.56, "least_direct_gap_slope_with_log_volume_eV": -1.19, "log_moment_slope_with_log_volume": 0.13, "hydrostatic_bulk_modulus_GPa": 139}, "ground_state": {"method": "r²SCAN", "program": "dft", "energy_above_hull_meV_per_atom": 0, "band_gap_eV": 0.57, "band_gap_with_spin_orbit_eV": 0.49, "magnetic_order": "ferromagnetic", "kind_of_order_is_decided_in_this_method": false}, "notes_on_the_results": {"notes": ["With 2% less and more volume (steps of 0.02 in ln V), and the shape and atoms relaxed, in the same magnetic order, the pressure changes by +2.90 and −2.65 GPa, which is a bulk modulus of 139 GPa. Each 1% of volume changes a by 0.30% and c by 0.40%.", "The r²SCAN gap changes by +28 meV when squeezed and by −35 meV when stretched, so dE/d ln V is −1.56 eV and dE/dP is 11.3 meV per GPa.", "The least direct gap changes by +21 meV when squeezed and by −26 meV when stretched, so its dE/d ln V is −1.19 eV and its dE/dP is 8.6 meV per GPa.", "The integral of the spin density's size, which is 0.63 μB per atom, changes by −0.25% when squeezed and by +0.28% when stretched, so d ln m/d ln V is 0.13. The net moment doesn't change.", "The remaining notes are on the crystal's structure and ground state.", "The crystal's relaxation began in space group I4/m with 10 atoms in the primitive cell, and didn't keep that symmetry.", "Its Eu has a moment of about 6 μB, which marks it as trivalent, or nearly so. The real trivalent ion has no moment in its ground state, since its orbital moment, which is left out here, cancels its spin. r²SCAN also puts its one empty majority-spin 4f level at or just above the Fermi level, which closes any real gap or makes it far too narrow."]}, "run_times": {"this_property": ["r²SCAN relaxation in a fixed cell, 9 runs (20 atoms, 126 k-points, spin-polarised): from 43 s (1 step) to 2.8 min (9 steps) on 16 vCPUs (AMD EPYC), summing to 15 min.", "r²SCAN relaxation in a fixed cell, 2 runs (20 atoms, 126 k-points, spin-polarised, 5 steps): 92 to 97 s each on 16 vCPUs (AMD EPYC).", "r²SCAN single point, 3 runs (10 atoms, spin-polarised): from 19 s (252 k-points) to 21 s (6×6×6 k-mesh) on 16 vCPUs (AMD EPYC), summing to 60 s.", "r²SCAN single point with band energies, 3 runs (10 atoms, spin-polarised): from 27 s (252 k-points, bands at 122 k-points) to 29 s (6×6×6 k-mesh, bands at 120 k-points) on 16 vCPUs (AMD EPYC), summing to 83 s.", "Together these used 5.4 vCPU-hours."]}}